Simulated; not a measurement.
{"formula": "HfCrZn4", "space_group": "F-43m", "property": "optical response and colour of a metal", "method": {"name": "r²SCAN", "program": "dft", "known_error": "In our tests on 21 metals, its reflectance near 633 nm missed the measured one by 4 percentage points in the median, but by 19 to 28 in copper, TiN and AuAl₂, and in an earlier test by 38 in VN."}, "notes": ["The spectrum is that of independent particles, without local fields or spin–orbit coupling. The free electrons' damping isn't calculated, but taken as 0.1 eV. The transitions between bands are smeared by 0.1 eV, and their lifetimes, which would smooth peaks and dips, are left out.", "A reflectance is a flat surface's at normal incidence, and the colour is that of its mirror reflection in daylight. They and ε are means over polarisations. The film is free-standing and has that mean ε, and the sunlight is AM1.5G. The sphere is far smaller than the wavelength, and a value for a range is a mean over photon energy. The dip is the lowest clear local minimum from 390 to 750 nm, and its place is only rough.", "These are the figures of the magnetic order that is given, and can change much with that order. The plasma energy and colour can be far off if the moments are false.", "The lowest plasmon is taken as the first energy at which ε₁ rises through zero with an ε₂ under 2, or under 5 if that zero is sharp. The strongest peak of energy loss can lie far higher. Over 8 eV ε₁ often grazes zero, so the plasmon can be many eV wide, and another zero could have counted. Its energy hasn't been tested against measurement.", "The remaining notes are on the crystal's structure and ground state.", "r²SCAN puts the magnetic metals Cr, Fe and Co too low in energy beside many of their compounds, so one that has been made can seem unstable, most of all where that element is among its competing phases.", "r²SCAN can give a metal moments that are too large, or that the real one lacks, and can choose the wrong order."], "structure": {"cell": {"a": 7.096}, "sites": [["Hf", "4a", 0, 0, 0], ["Cr", "4c", 0.25, 0.25, 0.25], ["Zn", "16e", 0.6246, 0.6246, 0.6246]], "relaxed_in": "r²SCAN", "starting_structure": "a calculated one from the Alexandria database"}, "values": {"unscreened_plasma_energy_of_free_electrons_eV": 2.73, "lowest_plasmon_eV": 13.05, "interband_onset_eV": null, "reflectance_percent": {"450 nm": 54, "550 nm": 55, "633 nm": 55, "650 nm": 54}, "permittivity_at_633_nm": {"ε1": 11, "ε2": 28}, "dip_in_reflectance": {"wavelength_nm": 510, "reflectance_percent": 51}, "interband_ε2": {"0.5 eV": 25, "0.75 eV": 34, "1 eV": 15, "1.25 eV": 20, "1.5 eV": 26, "2 eV": 29, "3 eV": 21, "5 eV": 7.6}, "colour_CIELAB": {"L*": 79, "a*": 3, "b*": 1, "C*": 3}, "sunlight_absorbed_by_an_opaque_piece_percent": 46, "daylight_through_a_10_nm_film_percent": 18, "absorption_of_a_small_sphere_in_water_um2_per_um3": {"400 to 700 nm": 11, "700 to 1350 nm": 3.6}, "mean_interband_ε2_from_800_to_2500_nm": 24}, "ground_state": {"method": "r²SCAN", "program": "dft", "energy_above_hull_meV_per_atom": 70, "magnetic_order": "ferromagnetic"}, "notes_on_the_results": {"notes": ["The mean ε₁ first rises through zero at 0.49 eV, but with an ε₂ of 31 that is too damped to count as a plasmon. The lowest zero that is sharp, or has little loss, is the plasmon at 13.05 eV.", "Up to 8 eV, the mean ε₂ of the transitions between bands has local peaks of 31 at 1.7 eV and 11 at 6.2 eV. It is already over 1 at 0.3 eV, the lowest energy that is looked at, so no onset is given. A clear window, in which it stays under 1 just above the plasmon, is looked for only where the plasmon lies under 5 eV.", "Between 0.5 and 5 eV, a small sphere of it in water absorbs with its most prominent peak at 4.46 eV, where its cross-section for each volume is 68 μm² per μm³ and ε is −2.2 + 6.8i. The sphere's plasmon needs ε₁ near −3.5 and a small ε₂."]}, "run_times": {"this_property": ["r²SCAN single point with independent-particle optics (6 atoms, 1,024 k-points, 83 bands, k·p interpolation between the k-points, spin-polarised): 70 s on 4 vCPUs (AMD EPYC)."]}}